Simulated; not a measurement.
{"fragment": "CH3CCH", "formula": "C3H4", "face": "Ir(100)", "about": "Part of a network of reactions for the thermal atomic layer deposition of Ir on itself. The slab was cut from the crystal at rev-vdW-DF2's lattice (a = 3.859 Å), and is 7.7 Å thick, with its lowest 60% of atoms held. In rev-vdW-DF2 its surface energy is 22% above that of the lowest face that was tried, (111). In rev-vdW-DF2's tests of this slab with Cl, CO and an adatom, a finer k-mesh than the energies' moved an energy of adsorption by up to 0.009 eV (0.5%), a wider cell (where the site was the same) by 0.02 eV (0.9%), and more held layers by 0.06 eV (3.3%), where the percentages are of those energies' mean size. This face is as it was cut. A real clean Ir(100) takes on a denser, nearly hexagonal top layer, which many adsorbates undo, and which wasn't calculated.", "method": "Plane-wave PAW DFT. rev-vdW-DF2 made the structures and vibrations, from starts that learned potentials proposed, and r²SCAN+rVV10, optB88-vdW and RPBE are single points on those structures. optB88-vdW is close kin to rev-vdW-DF2, so their agreement shows little, and RPBE has no dispersion, so it binds large fragments too weakly. A star marks what is adsorbed. Each fragment is alone in its cell on a clean face, where a film that grows is crowded and rough. Energies are electronic, with no zero-point energy unless they say so. The slab is Ir80, with its lowest 48 atoms held, in a cell of 1.19 nm² by 25 Å, with a dipole correction. Its k-mesh is 2×2 shifted for structures and 3×3 shifted for energies, which are extrapolated from a Gaussian smearing of 0.2 eV. Each energy had a search for lower electronic states. rev-vdW-DF2's also tested for a magnet, and the other methods have spin only where it found one. Free molecules and solids were relaxed in rev-vdW-DF2 too, in cells and meshes of their own, and each method has one cutoff for them and the slab. Atoms count as bonded within 1.22 times the sum of their covalent radii plus 0.1 Å, and hollows of different stacking aren't told apart. Wavenumbers are with the slab held still, so by the reduced mass the stretch of a bond to one of its atoms is too low, by up to about half where that atom is much the lighter.", "search": "The learned potential PET-MAD relaxed 112 starts, which were made by docking it at random sites. It then tried 64 changes to the lowest. Another learned potential relaxed 144 more starts. DFT relaxed 2 of the proposed structures.", "known_errors": ["Against 9 binding energies of H, O and small molecules on Ru, Rh and Ir, derived from measurements, the mean absolute error was 0.33 eV (29% of the mean size) in rev-vdW-DF2, 0.49 (43%) in r²SCAN+rVV10, 0.33 (29%) in optB88-vdW and 0.29 (25%) in RPBE. In rev-vdW-DF2, all of them were too strong. RPBE's error is mostly that of NH₃ and two alkanes, which it binds too weakly or not at all. In rev-vdW-DF2, 7 differences between them of over 0.2 eV (0.61 on average) were 25% off, and 100% had the right sign. So rev-vdW-DF2 missed our pass mark (0.2 eV and 25%, with differences under 50% off and 85% right in sign). Trends between faces are barely tested. No measured case had a halogen, a precursor or a large ligand, or was on Mo or a compound.", "A random 75 early fragments were searched again, about three times as hard and from another seed. In rev-vdW-DF2 that found a state over 0.1 eV lower (3% of a mean formation energy) in 6 of them, by at most 0.8 eV. The larger ones among them had had about 50 to 65 starts on PET-MAD, where later ones have 112."], "first_starts_that_became_something_else_on_PET-MAD": {"CH3CC* + H*": 3}, "adsorption_energy_eV": {"reaction": "CH3CCH(g) → CH3CCH*", "rev-vdW-DF2": -3.7, "r²SCAN+rVV10": -4.03, "optB88-vdW": -3.55, "RPBE": -2.73, "range": "1.30 eV, 37% of their mean size (0.48 eV without RPBE)", "signs": "agree"}, "formation_energy_eV": {"reaction": "3 CH4(g) → CH3CCH* + 4 H2(g)", "rev-vdW-DF2": 1.14, "r²SCAN+rVV10": 1.28, "optB88-vdW": 1.22, "RPBE": 2.23, "range": "1.09 eV, 74% of their mean size (0.14 eV without RPBE)", "signs": "agree"}, "desorption": {"about": "Whole, by detailed balance with an ideal gas, assuming that every collision sticks with no barrier, on 15 sites a nm². It may react sooner. The adsorbate's atoms vibrate harmonically on a rigid slab, with imaginary modes and those under 50 cm⁻¹ raised to that, which understates the entropy of what is loosely bound.", "°C": [200, 300, 400], "rev-vdW-DF2_zero_point_change_on_adsorbing_eV": 0.06, "free_energy_of_adsorption_at_10_Pa_eV": {"rev-vdW-DF2": [-2.36, -2.09, -1.82], "r²SCAN+rVV10": [-2.69, -2.42, -2.15], "optB88-vdW": [-2.22, -1.95, -1.68], "RPBE": [-1.4, -1.13, -0.86]}, "log10_rate_constant_per_s": {"rev-vdW-DF2": [-21.0, -14.3, -9.6], "r²SCAN+rVV10": [-24.6, -17.2, -12.1], "optB88-vdW": [-19.5, -13.0, -8.5], "RPBE": [-10.8, -5.8, -2.4], "range": [13.8, 11.4, 9.7], "range_without_RPBE": [5.1, 4.2, 3.6]}}, "in_rev-vdW-DF2": {"bonded": "C to 2 Ir (×2)", "bonds_to_the_slab_Å": {"C1–Ir(s)": [2.1, 2.1], "C3–Ir(s)": [2.12, 2.13]}, "own_bonds_Å": {"C1–H2": 1.1, "C1–C3": 1.45, "C3–C4": 1.5, "C4–H5": 1.1, "C4–H6": 1.1, "C4–H7": 1.1}, "bader_charge_e": -0.28, "bader_charges_e": {"C1": -0.25, "H2": 0.06, "C3": -0.21, "C4": 0.03, "H5": 0.03, "H6": 0.03, "H7": 0.03}, "work_function_eV": {"clean": 5.81, "with_it": 5.31}, "d_band_centre_of_the_bonded_atoms_when_clean_eV": -2.02, "largest_move_of_a_slab_atom_Å": 0.06, "wavenumbers_cm-1": "132 166 169 288 328 382 410 631 768 915 954 1002 1115 1208 1335 1407 1417 2914 2966 2970 3023", "poses_and_their_eV_above_it_on_the_structures_mesh": [["C to 2 Ir (×2)", 0.0], ["C to 2 Ir (×2)", 0.23]], "structure_Å": "C1 0.00 0.00 1.53; H2 0.00 -0.56 2.47; C3 0.00 1.45 1.57; C4 0.00 2.16 2.90; H5 0.88 1.85 3.49; H6 -0.90 1.88 3.47; H7 0.02 3.25 2.78; Ir(s) -1.35 -0.66 0.05; Ir(s) 1.35 -0.66 0.05; Ir(s) -1.35 2.08 0.05; Ir(s) 1.35 2.08 0.05"}, "run_times": ["a search for a fragment's poses with the learned potential PET-MAD (87 atoms): 459 s on 16 vCPUs (AMD EPYC).", "relaxations with a learned potential, and not DFT (87 atoms): 15 s on one shared H100.", "rev-vdW-DF2 relaxation of a slab, 3 runs (80 to 87 atoms): 58 to 266 s each on 16 vCPUs (AMD EPYC, Intel Xeon).", "rev-vdW-DF2 single point on a slab, with a search for lower electronic states, 3 runs (80 to 87 atoms): 29 to 641 s each on 16 vCPUs (AMD EPYC).", "r²SCAN+rVV10 single point on a slab, with a search for lower electronic states, 2 runs (80 to 87 atoms): 193 to 498 s each on 16 vCPUs (AMD EPYC, Intel Xeon).", "optB88-vdW single point on a slab, with a search for lower electronic states, 2 runs (80 to 87 atoms): 49 to 61 s each on 16 vCPUs (AMD EPYC).", "RPBE single point on a slab, with a search for lower electronic states, 2 runs (80 to 87 atoms): 56 to 178 s each on 16 vCPUs (AMD EPYC, Intel Xeon).", "rev-vdW-DF2 force constants of an adsorbate by finite differences in the DFT code, 2 runs (87 atoms): 532 to 677 s each on 16 vCPUs (Intel Xeon)."]}